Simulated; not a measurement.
{"formula": "BaVSi2O7", "space_group": "Cmcm", "property": "altermagnetism and spin splitting", "method": {"name": "r²SCAN+U (U = 1 eV on V)", "program": "dft", "known_error": "Its classing of a given order agreed with a second analysis for all 137 antiferromagnets in our tests, so it is as sure as the calculated order and structure."}, "notes": ["The remaining notes are on the crystal's structure and ground state.", "The crystal's relaxation began in space group Ama2 with 22 atoms in the primitive cell, and ended within 0.03 Å of the higher symmetry of space group Cmcm.", "r²SCAN+U can choose the wrong magnetic order, or give one to a crystal that really has none.", "A U can give moments to a compound with one d electron that really has none, as it does the metal SrVO₃, and VO₂, whose ions really pair."], "structure": {"cell": {"a": 5.357, "b": 15.298, "c": 7.099}, "sites": [["Ba", "4c", 0, 0.2933, 0.25], ["V", "4c", 0, 0.6047, 0.25], ["Si", "8f", 0, 0.1038, 0.5237], ["O", "4a", 0, 0, 0], ["O", "4c", 0, 0.5003, 0.25], ["O", "4c", 0, 0.869, 0.25], ["O", "16h", 0.2498, 0.1472, 0.0624]], "relaxed_in": "r²SCAN+U (U = 1 eV on V)", "starting_structure": "a calculated one from the Materials Project"}, "values": {"is_altermagnet": false, "largest_spin_moment_within_a_sphere_μB": 0.71}, "ground_state": {"method": "r²SCAN+U", "program": "dft", "energy_above_hull_meV_per_atom": 0, "magnetic_order": "antiferromagnetic"}, "notes_on_the_results": {"notes": ["In the calculated order, spins are opposed in all of the V–V pairs at 4.78 Å and in all at 5.36 Å. The real crystal's pattern can be another.", "It isn't an altermagnet, since a translation takes one spin's atoms to the other's, which makes the two spins' bands the same at every k-point. None of the orders that were searched is one."]}}